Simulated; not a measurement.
{"material": "amorphous SiO₂/largely crystalline HfO₂ with an oxide layer of 50% Al and 50% Po", "family": "dipole layers between amorphous silica and largely crystalline hafnia", "design": {"dopant": "Al", "codopant": "Po", "share": 50}, "added_cations_1e14_per_cm2": {"Al": 3.63, "Po": 3.63}, "method": "Learned potentials made this structure. NEP89 quenched the two films, and PET-MAD relaxed them, and then, with every mass set to 25 u, melted the middle of the stack at 5000 K, held it at 3200 K for 4.5 ps, cooled it to 1400 K in 9 ps and then to 100 K, and relaxed it. r²SCAN at 500 eV (PAW, Γ point, dipole correction) then relaxed it for up to 12 steps, towards 0.12 eV/Å. Atoms tagged 0 stayed where the potentials put them, and those tagged 2 moved as one body. The undoped stacks' and crystalline oxides' values were calculated beforehand in the DFT code, with the same PAW files. A threshold shift is the vacuum step of a blank, which is the same stack with a layer of HfO₂, less this stack's.", "check_against_measurements": "This method missed its check: for six elements, differences between mean shifts were 0.32 V off, where 0.25 was allowed and predicting no change gives 0.44. That supports a large change's direction, and not its size. The other quantities are unchecked. Measured with Al alone, in other stacks: +40 mV for each 10¹⁴/cm² (Suarez-Segovia et al., IEEE Electron Device Letters), and +0.12 V for 0.56 nm of its oxide (Zheng et al., IEEE Transactions on Electron Devices, 2022). No measured shift was compared for Po.", "limits": "There is no silicon channel, gate metal or fixed charge, and the layer was put at the interface by hand. The potentials have no explicit long-range electrostatics. PET-MAD's energies favour large dipoles more than r²SCAN's do, so it probably exaggerates differences between layers. The slab's free faces can set its gap. The melt's height is fixed by an assumed volume for each oxide, which the added thickness mostly repeats.", "note": "This is one small glass. Its step scatters from glass to glass by 0.6 to 1.2 V, depending on the layer, so only the mean of many is a prediction. A state's shares are as the DFT code divides it among the atoms, and another division would give other shares.", "zero_of_the_shifts": "The blank only adds HfO₂ to HfO₂, which should shift nothing, yet its vacuum step lies 0.26 ± 0.05 V from that of the stack with no layer, for an unknown cause. So the zero of these shifts is unsure by about that much, and those from the blank were mostly more negative than the measured ones.", "threshold_shift_of_all_cells_V": {"mean": -0.625, "standard_error": 0.078, "cells": 123, "mean_from_the_stack_with_no_layer": -0.358}, "r2SCAN": {"vacuum_step_hafnia_less_silica_eV": -0.556, "slab_gap_eV": 2.193, "highest_filled_state_shares": {"Si": 0.0, "O": 0.95, "Hf": 0.05, "Po": 0.0, "Al": 0.0}, "lowest_empty_state_shares": {"Si": 0.01, "O": 0.47, "Hf": 0.02, "Po": 0.48, "Al": 0.03}, "threshold_shift_V": -1.049, "largest_force_left_eV_per_angstrom": 0.293, "dopants": {"Al": {"effective_coordination_number": 3.78, "oxygen_bond_angstrom": 1.769, "share_of_its_oxygens_on_Si": 0.58, "share_of_its_oxygens_on_Hf": 0.17}, "Po": {"effective_coordination_number": 3.93, "oxygen_bond_angstrom": 2.11, "share_of_its_oxygens_on_Si": 0.2, "share_of_its_oxygens_on_Hf": 0.6}}, "Si_O_Si_bridges": 39, "oxygens_on_one_Si": 18, "O_O_bonds": 0}, "structure_from_the_learned_potentials": {"cell_angstrom": [10.5, 10.5, 29.0], "elements": "Si Si O O Si O O Si O Si Si Si O O O O Si Si O O O O Si O O O O O Si O Si O O O O O Si O Si O Si O O O O O O O O O Si O Si Si Si Si O Si O O O O O Si Si O O O O O O Si O Hf O Hf O O O O O O O O O Hf O Hf Hf O O O O O O Hf Hf O Hf Hf O O O O O O Hf Hf O Hf Hf Hf O O Hf O Hf O O Hf O Hf O O Hf Hf O Hf O O O O O O Hf O O O O Hf O Hf O O Po O O Al O O O O Po O O Al O Al O O O O O Po Po Al", "tags": "0110000100011010001011010101101001010110101110000001011100011110110101012221211111212112122112121111211222211121222122222222121122211122112211111111111111111111111111", "positions_angstrom": [[4.136, 7.156, 6.336], [5.638, 7.205, 13.913], [9.965, 2.96, 10.182], [8.192, 3.64, 8.655], [0.783, 10.255, 5.988], [3.46, 0.611, 9.021], [5.888, 6.121, 8.555], [5.095, 5.58, 16.587], [10.328, 5.417, 7.933], [1.398, 2.364, 6.482], [1.23, 7.497, 5.908], [3.978, 8.367, 11.552], [8.705, 9.548, 11.181], [1.045, 3.868, 6.058], [2.683, 3.273, 10.525], [9.166, 0.664, 8.854], [3.33, 0.616, 7.413], [4.938, 7.411, 8.952], [0.003, 4.08, 14.21], [4.761, 0.127, 6.874], [5.883, 5.871, 12.928], [7.626, 7.007, 19.677], [5.347, 4.935, 7.533], [0.948, 4.604, 16.465], [4.253, 4.158, 8.442], [4.544, 8.099, 13.061], [7.31, 9.97, 7.09], [1.24, 6.484, 9.956], [8.911, 7.986, 10.768], [4.71, 5.647, 6.217], [10.406, 1.664, 9.287], [0.608, 2.029, 7.863], [0.932, 1.259, 5.353], [3.153, 1.059, 11.718], [3.703, 7.352, 7.895], [1.633, 5.925, 12.539], [5.804, 9.42, 7.158], [5.004, 2.072, 10.221], [6.525, 3.247, 15.2], [8.168, 1.87, 6.708], [1.886, 2.024, 11.35], [9.794, 10.191, 6.585], [7.569, 2.289, 10.981], [4.625, 9.745, 10.984], [2.367, 8.246, 11.542], [0.265, 6.257, 5.464], [1.03, 7.616, 7.537], [5.348, 8.243, 6.09], [2.071, 10.156, 7.007], [5.714, 8.797, 8.662], [7.937, 3.423, 7.081], [1.037, 1.093, 10.294], [8.584, 0.428, 7.332], [4.129, 0.704, 10.469], [4.221, 3.511, 9.984], [1.212, 7.054, 11.484], [6.418, 3.913, 6.904], [10.377, 4.962, 6.371], [2.784, 7.264, 5.48], [4.598, 7.221, 10.529], [7.46, 7.328, 11.035], [1.13, 5.719, 19.117], [8.024, 4.796, 10.991], [0.256, 6.779, 8.702], [1.221, 9.978, 19.346], [9.064, 6.977, 15.834], [2.973, 2.084, 6.784], [9.478, 7.628, 9.271], [0.846, 8.879, 5.137], [5.307, 4.203, 15.72], [8.918, 4.305, 6.126], [8.403, 3.435, 10.242], [3.634, 0.395, 23.799], [10.254, 7.393, 22.335], [6.12, 2.143, 22.035], [5.8, 0.761, 17.336], [6.118, 5.642, 22.042], [4.715, 7.177, 20.05], [3.735, 10.473, 17.872], [4.788, 4.3, 20.168], [0.871, 10.254, 17.71], [2.227, 8.685, 19.371], [0.869, 9.141, 22.043], [9.368, 4.888, 17.925], [0.867, 5.644, 22.048], [9.389, 5.752, 19.756], [3.43, 3.972, 13.487], [2.341, 2.144, 23.427], [2.313, 0.736, 16.566], [8.883, 3.892, 23.804], [8.844, 2.148, 21.839], [6.165, 9.38, 18.444], [0.288, 1.385, 15.562], [3.596, 2.15, 21.843], [6.442, 5.887, 17.428], [10.254, 3.893, 22.332], [3.539, 2.039, 19.525], [7.78, 1.297, 17.824], [9.461, 5.078, 16.015], [8.411, 2.276, 19.646], [6.119, 9.142, 22.04], [2.636, 10.003, 14.947], [7.53, 4.14, 19.732], [3.595, 9.141, 21.846], [3.632, 3.892, 23.801], [8.841, 5.642, 21.847], [2.34, 5.642, 23.432], [8.347, 9.116, 19.836], [10.08, 3.822, 20.235], [4.22, 9.23, 19.458], [2.34, 9.141, 23.43], [9.535, 0.564, 17.072], [8.883, 0.395, 23.794], [8.881, 7.393, 23.805], [7.589, 9.141, 23.428], [4.973, 6.684, 15.315], [10.257, 0.393, 22.326], [6.442, 3.892, 23.853], [3.591, 5.642, 21.845], [7.591, 2.144, 23.424], [3.631, 7.392, 23.8], [5.007, 0.393, 22.329], [6.444, 0.395, 23.853], [1.191, 3.891, 23.859], [3.056, 5.608, 19.694], [7.589, 5.641, 23.43], [3.937, 5.598, 17.736], [0.855, 3.742, 18.403], [1.194, 0.394, 23.853], [1.191, 7.395, 23.863], [6.441, 7.393, 23.856], [2.083, 0.7, 19.939], [10.228, 10.218, 20.002], [7.942, 3.983, 15.364], [5.003, 3.892, 22.328], [8.843, 9.139, 21.845], [2.267, 2.388, 17.746], [9.998, 7.549, 20.288], [0.869, 2.145, 22.04], [5.004, 7.391, 22.329], [4.767, 0.421, 20.294], [6.202, 5.586, 19.428], [5.501, 9.716, 15.785], [5.139, 2.27, 18.349], [7.549, 8.316, 16.491], [6.25, 3.152, 13.468], [8.945, 9.133, 17.871], [7.354, 1.949, 12.627], [10.183, 7.545, 11.769], [6.724, 0.301, 12.894], [7.017, 8.015, 14.109], [6.532, 1.725, 15.594], [8.415, 9.789, 13.28], [2.382, 3.727, 19.832], [4.012, 1.575, 15.746], [4.991, 4.287, 12.847], [5.104, 4.492, 11.034], [10.464, 2.241, 14.005], [1.124, 2.283, 12.711], [7.758, 0.465, 20.225], [10.011, 2.152, 18.329], [8.932, 1.535, 13.396], [8.45, 9.971, 15.578], [4.462, 0.17, 14.351], [1.891, 4.996, 14.381], [6.649, 5.809, 11.196]]}, "structure_after_r2SCAN": {"cell_angstrom": [10.5, 10.5, 29.0], "elements": "Si Si O O Si O O Si O Si Si Si O O O O Si Si O O O O Si O O O O O Si O Si O O O O O Si O Si O Si O O O O O O O O O Si O Si Si Si Si O Si O O O O O Si Si O O O O O O Si O Hf O Hf O O O O O O O O O Hf O Hf Hf O O O O O O Hf Hf O Hf Hf O O O O O O Hf Hf O Hf Hf Hf O O Hf O Hf O O Hf O Hf O O Hf Hf O Hf O O O O O O Hf O O O O Hf O Hf O O Po O O Al O O O O Po O O Al O Al O O O O O Po Po Al", "tags": "0110000100011010001011010101101001010110101110000001011100011110110101012221211111212112122112121111211222211121222122222222121122211122112211111111111111111111111111", "positions_angstrom": [[4.136, 7.156, 6.336], [5.771, 7.362, 13.728], [10.012, 2.965, 10.149], [8.192, 3.64, 8.655], [0.783, 10.255, 5.988], [3.46, 0.611, 9.021], [5.888, 6.121, 8.555], [5.217, 5.861, 16.433], [10.328, 5.417, 7.933], [1.398, 2.364, 6.482], [1.23, 7.497, 5.908], [3.957, 8.44, 11.477], [8.578, 9.592, 11.104], [1.045, 3.868, 6.058], [2.739, 3.293, 10.472], [9.166, 0.664, 8.854], [3.33, 0.616, 7.413], [4.938, 7.411, 8.952], [0.166, 4.297, 14.084], [4.761, 0.127, 6.874], [5.99, 5.972, 12.833], [7.938, 7.374, 19.364], [5.347, 4.935, 7.533], [1.125, 4.836, 16.285], [4.253, 4.158, 8.442], [4.537, 8.131, 12.963], [7.31, 9.97, 7.09], [1.233, 6.542, 9.966], [8.869, 8.061, 10.677], [4.71, 5.647, 6.217], [10.421, 1.646, 9.284], [0.608, 2.029, 7.863], [0.932, 1.259, 5.353], [3.207, 1.088, 11.681], [3.703, 7.352, 7.895], [1.645, 6.214, 12.581], [5.804, 9.42, 7.158], [5.058, 2.092, 10.171], [6.594, 3.488, 15.102], [8.168, 1.87, 6.708], [1.947, 2.056, 11.289], [9.794, 10.191, 6.585], [7.598, 2.326, 10.949], [4.699, 9.788, 10.954], [2.34, 8.433, 11.45], [0.265, 6.257, 5.464], [1.03, 7.616, 7.537], [5.348, 8.243, 6.09], [2.071, 10.156, 7.007], [5.714, 8.797, 8.662], [7.937, 3.423, 7.081], [1.07, 1.091, 10.278], [8.584, 0.428, 7.332], [4.185, 0.734, 10.438], [4.278, 3.531, 9.971], [1.189, 7.227, 11.445], [6.418, 3.913, 6.904], [10.377, 4.962, 6.371], [2.784, 7.264, 5.48], [4.505, 7.25, 10.49], [7.441, 7.329, 10.872], [1.342, 6.066, 18.866], [8.158, 4.817, 11.005], [0.256, 6.779, 8.702], [1.457, 10.219, 19.168], [9.145, 7.19, 15.636], [2.973, 2.084, 6.784], [9.477, 7.661, 9.206], [0.846, 8.879, 5.137], [5.374, 4.487, 15.538], [8.918, 4.305, 6.126], [8.463, 3.45, 10.229], [3.942, 0.797, 23.542], [10.562, 7.795, 22.079], [6.428, 2.546, 21.778], [6.136, 1.031, 17.318], [6.425, 6.045, 21.786], [4.959, 7.587, 19.806], [4.054, 10.774, 17.641], [5.043, 4.677, 19.911], [1.128, 10.512, 17.548], [2.403, 8.865, 19.178], [1.176, 9.544, 21.786], [9.569, 5.194, 17.718], [1.174, 6.046, 21.792], [9.724, 6.156, 19.497], [3.458, 4.169, 13.316], [2.649, 2.546, 23.17], [2.555, 0.994, 16.399], [9.19, 4.294, 23.547], [9.151, 2.551, 21.583], [6.629, 9.654, 18.291], [0.513, 1.599, 15.409], [3.904, 2.552, 21.586], [6.556, 6.136, 17.287], [10.561, 4.295, 22.076], [3.832, 2.419, 19.317], [8.085, 1.664, 17.595], [9.57, 5.322, 15.815], [8.73, 2.66, 19.445], [6.426, 9.544, 21.783], [2.893, 9.889, 15.087], [7.801, 4.484, 19.558], [3.902, 9.543, 21.59], [3.94, 4.295, 23.545], [9.148, 6.044, 21.59], [2.648, 6.044, 23.175], [8.564, 9.498, 19.628], [10.365, 4.188, 19.986], [4.287, 9.622, 19.369], [2.647, 9.544, 23.174], [9.793, 0.822, 16.906], [9.19, 0.798, 23.537], [9.189, 7.795, 23.549], [7.896, 9.544, 23.171], [5.174, 6.968, 15.184], [10.564, 0.796, 22.07], [6.749, 4.294, 23.596], [3.899, 6.044, 21.589], [7.898, 2.546, 23.167], [3.939, 7.794, 23.544], [5.314, 0.796, 22.072], [6.751, 0.797, 23.596], [1.499, 4.294, 23.602], [3.266, 6.015, 19.462], [7.896, 6.044, 23.174], [3.984, 5.935, 17.472], [1.114, 4.042, 18.208], [1.501, 0.796, 23.597], [1.499, 7.797, 23.606], [6.748, 7.796, 23.599], [2.57, 0.773, 19.729], [10.513, 10.648, 19.806], [8.017, 4.208, 15.259], [5.311, 4.295, 22.071], [9.15, 9.541, 21.588], [2.519, 2.625, 17.618], [10.291, 7.965, 20.033], [1.176, 2.547, 21.783], [5.311, 7.793, 22.073], [5.136, 0.814, 20.008], [6.508, 5.933, 19.298], [5.772, 10.005, 15.756], [5.35, 2.639, 18.076], [7.691, 8.618, 16.489], [6.344, 3.319, 13.393], [9.227, 9.411, 17.693], [7.464, 2.095, 12.628], [10.151, 7.694, 11.702], [6.822, 0.47, 12.908], [7.094, 8.265, 13.818], [6.522, 1.986, 15.542], [8.465, 9.901, 13.215], [2.65, 4.107, 19.603], [3.87, 1.863, 15.113], [5.06, 4.406, 12.802], [5.195, 4.526, 10.977], [10.571, 2.468, 13.903], [1.212, 2.403, 12.625], [8.03, 0.869, 19.984], [10.314, 2.441, 18.126], [9.035, 1.774, 13.367], [8.577, 10.214, 15.446], [4.558, 0.149, 14.281], [2.042, 5.215, 14.323], [6.753, 5.788, 11.134]]}, "run_times": ["melt and quench of 2 cells with the learned potential PET-MAD, 64 runs (166 atoms): 2,505 to 5,119 s each on 4 vCPUs (AMD EPYC, Intel Xeon).", "r²SCAN relaxation, 127 runs (166 atoms): 404 to 3,787 s each on 16 vCPUs (AMD EPYC, Intel Xeon).", "HSE06 single point, 4 runs (166 atoms): 652 to 1,815 s each on 16 vCPUs (AMD EPYC, Intel Xeon)."]}